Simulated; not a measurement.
{"material": "amorphous SiO₂/largely crystalline HfO₂ with an oxide layer of 75% Mg and 25% Ta", "family": "dipole layers between amorphous silica and largely crystalline hafnia", "design": {"dopant": "Mg", "codopant": "Ta", "share": 25}, "added_cations_1e14_per_cm2": {"Mg": 5.44, "Ta": 1.81}, "method": "Learned potentials made this structure. NEP89 quenched the two films, and PET-MAD relaxed them, and then, with every mass set to 25 u, melted the middle of the stack at 5000 K, held it at 3200 K for 4.5 ps, cooled it to 1400 K in 9 ps and then to 100 K, and relaxed it. r²SCAN at 500 eV (PAW, Γ point, dipole correction) then relaxed it for up to 12 steps, towards 0.12 eV/Å. Atoms tagged 0 stayed where the potentials put them, and those tagged 2 moved as one body. The undoped stacks' and crystalline oxides' values were calculated beforehand in the DFT code, with the same PAW files. A threshold shift is the vacuum step of a blank, which is the same stack with a layer of HfO₂, less this stack's.", "check_against_measurements": "This method missed its check: for six elements, differences between mean shifts were 0.32 V off, where 0.25 was allowed and predicting no change gives 0.44. That supports a large change's direction, and not its size. The other quantities are unchecked.", "limits": "There is no silicon channel, gate metal or fixed charge, and the layer was put at the interface by hand. The potentials have no explicit long-range electrostatics. PET-MAD's energies favour large dipoles more than r²SCAN's do, so it probably exaggerates differences between layers. The slab's free faces can set its gap. The melt's height is fixed by an assumed volume for each oxide, which the added thickness mostly repeats.", "note": "This is one small glass. Its step scatters from glass to glass by 0.6 to 1.2 V, depending on the layer, so only the mean of many is a prediction. A state's shares are as the DFT code divides it among the atoms, and another division would give other shares.", "zero_of_the_shifts": "The blank only adds HfO₂ to HfO₂, which should shift nothing, yet its vacuum step lies 0.26 ± 0.05 V from that of the stack with no layer, for an unknown cause. So the zero of these shifts is unsure by about that much, and those from the blank were mostly more negative than the measured ones.", "threshold_shift_of_all_cells_V": {"mean": -0.267, "standard_error": 0.081, "cells": 128, "mean_from_the_stack_with_no_layer": -0.003}, "r2SCAN": {"vacuum_step_hafnia_less_silica_eV": -1.888, "slab_gap_eV": 4.012, "highest_filled_state_shares": {"O": 0.95, "Si": 0.01, "Hf": 0.03, "Mg": 0.01, "Ta": 0.0}, "lowest_empty_state_shares": {"O": 0.4, "Si": 0.0, "Hf": 0.6, "Mg": 0.0, "Ta": 0.0}, "threshold_shift_V": 0.03, "largest_force_left_eV_per_angstrom": 0.098, "dopants": {"Mg": {"effective_coordination_number": 3.84, "oxygen_bond_angstrom": 2.038, "share_of_its_oxygens_on_Si": 0.35, "share_of_its_oxygens_on_Hf": 0.65}, "Ta": {"effective_coordination_number": 4.28, "oxygen_bond_angstrom": 1.896, "share_of_its_oxygens_on_Si": 0.11, "share_of_its_oxygens_on_Hf": 0.56}}, "Si_O_Si_bridges": 44, "oxygens_on_one_Si": 8, "O_O_bonds": 0}, "structure_from_the_learned_potentials": {"cell_angstrom": [10.5, 10.5, 29.0], "elements": "O O Si O Si O O O O O Si Si O O O O O O O Si O O Si O O O O O Si O O O O Si O Si O Si O O Si O O O Si O O O Si O Si Si Si Si Si O O O O O O O O O Si Si Si Si O Si O Si Hf O O O Hf Hf O O O O O O Hf Hf O O O O O O O O O O O O O O O Hf Hf O O Hf Hf O O Hf Hf O O O Hf O O Hf Hf Hf O Hf O O O O O Hf O O Hf Hf O Hf O O O O Hf Hf O O Hf Hf O Mg O Ta O Mg Mg Mg Ta O O O O Mg O Mg O O O", "tags": "0001001101111000001110110011010100000101011001001011111111001111100000001122122121212221211112212222221121111222212211221121211222112111121211121111111111111111111", "positions_angstrom": [[3.497, 2.172, 6.512], [4.709, 10.22, 8.839], [0.591, 2.062, 8.874], [7.333, 2.503, 9.572], [2.102, 1.363, 6.522], [1.678, 7.81, 5.414], [0.895, 2.168, 10.458], [4.018, 3.785, 12.495], [9.574, 1.588, 8.53], [8.689, 0.522, 10.736], [7.087, 4.041, 9.949], [9.146, 5.461, 11.724], [6.055, 4.373, 11.134], [1.025, 2.388, 5.857], [9.637, 4.157, 6.605], [4.038, 8.484, 6.066], [7.383, 0.137, 8.481], [5.687, 0.768, 6.672], [4.659, 8.092, 11.003], [4.746, 5.02, 11.784], [10.092, 6.337, 10.739], [10.448, 8.305, 9.147], [4.35, 1.024, 9.787], [8.48, 4.473, 10.639], [1.365, 6.654, 7.795], [8.922, 6.267, 8.226], [8.02, 7.836, 10.25], [2.282, 7.739, 10.068], [2.509, 8.99, 6.172], [9.064, 9.042, 12.369], [2.26, 10.498, 5.647], [2.862, 0.563, 10.251], [4.19, 7.248, 8.443], [8.236, 1.189, 9.349], [9.948, 6.637, 5.88], [6.011, 10.142, 7.814], [7.526, 5.428, 6.185], [3.789, 7.185, 10.005], [5.747, 3.474, 6.587], [2.813, 1.77, 18.04], [4.978, 2.168, 7.127], [8.105, 6.511, 12.466], [9.698, 4.709, 13.045], [4.911, 2.234, 8.77], [9.001, 5.64, 6.734], [6.525, 8.518, 12.602], [5.216, 6.1, 6.547], [1.629, 1.094, 8.071], [1.735, 1.052, 11.314], [0.963, 3.523, 8.234], [4.988, 7.952, 12.588], [9.348, 7.176, 9.524], [3.72, 4.022, 16.369], [4.162, 2.153, 12.565], [7.914, 8.042, 11.894], [3.856, 5.68, 10.605], [5.094, 6.251, 12.883], [2.595, 1.608, 12.593], [6.573, 4.87, 8.64], [2.074, 9.091, 7.725], [9.26, 1.072, 13.264], [4.934, 1.529, 11.246], [0.649, 10.455, 11.743], [4.805, 1.729, 13.967], [9.529, 0.087, 12.074], [6.244, 4.941, 7.033], [4.938, 7.596, 7.075], [1.471, 7.997, 8.72], [6.199, 8.6, 7.347], [1.042, 6.544, 6.196], [1.518, 5.007, 5.912], [0.704, 3.779, 6.632], [10.057, 8.675, 19.506], [4.587, 2.506, 19.67], [6.38, 6.397, 21.77], [9.88, 3.874, 21.581], [6.247, 3.743, 19.517], [8.129, 5.281, 22.063], [8.125, 9.16, 23.516], [7.996, 10.26, 19.896], [6.379, 3.872, 21.579], [9.962, 5.078, 17.992], [2.879, 6.396, 21.772], [1.097, 10.254, 19.971], [4.628, 5.282, 22.062], [1.128, 0.034, 22.048], [8.132, 6.722, 23.583], [6.676, 2.054, 18.543], [9.878, 1.153, 21.762], [4.093, 0.021, 16.262], [10.297, 7.62, 17.573], [1.876, 9.632, 17.745], [4.649, 5.061, 19.859], [4.626, 9.161, 23.52], [4.629, 6.721, 23.586], [1.237, 4.945, 19.904], [6.376, 9.125, 21.567], [4.627, 3.908, 23.532], [9.879, 6.399, 21.761], [4.627, 1.466, 23.577], [9.879, 9.128, 21.565], [6.38, 7.871, 23.153], [4.786, 6.275, 18.115], [4.526, 10.273, 19.675], [2.879, 9.122, 21.566], [8.201, 6.122, 17.998], [10.04, 3.776, 19.482], [0.527, 0.617, 16.156], [5.623, 7.978, 15.439], [1.128, 5.282, 22.061], [9.879, 7.869, 23.148], [1.13, 3.908, 23.533], [1.128, 1.465, 23.579], [3.043, 4.632, 17.813], [2.879, 7.871, 23.153], [2.878, 1.148, 21.761], [6.503, 4.918, 17.928], [4.782, 1.093, 18.087], [9.879, 2.615, 23.16], [6.378, 2.614, 23.159], [2.637, 3.397, 15.415], [0.954, 0.954, 18.252], [8.127, 3.907, 23.535], [9.56, 2.142, 18.351], [2.877, 3.872, 21.577], [4.646, 7.718, 19.639], [6.485, 7.382, 17.895], [4.627, 0.032, 22.047], [1.124, 6.72, 23.583], [6.378, 1.149, 21.764], [8.089, 0.782, 18.003], [2.822, 3.453, 19.497], [8.128, 1.466, 23.581], [2.86, 8.806, 19.345], [1.286, 7.619, 19.691], [6.887, 4.118, 14.424], [3.332, 7.563, 17.472], [1.127, 9.16, 23.519], [3.704, 8.66, 15.648], [8.128, 0.035, 22.047], [6.392, 10.007, 17.784], [8.319, 7.6, 19.51], [6.438, 8.781, 19.423], [2.878, 2.614, 23.157], [4.56, 5.391, 16.051], [7.059, 9.312, 15.837], [4.835, 2.766, 16.625], [8.667, 4.577, 14.693], [8.146, 4.73, 19.869], [5.945, 6.063, 14.876], [6.246, 2.334, 15.194], [9.422, 1.232, 15.112], [0.243, 9.114, 16.323], [1.105, 2.445, 19.725], [8.254, 5.998, 15.885], [9.066, 9.154, 15.534], [9.354, 3.188, 15.545], [3.243, 1.57, 15.288], [9.772, 10.043, 18.046], [1.135, 6.194, 18.265], [1.648, 8.478, 15.272], [7.578, 0.972, 15.993], [3.932, 8.613, 13.57]]}, "structure_after_r2SCAN": {"cell_angstrom": [10.5, 10.5, 29.0], "elements": "O O Si O Si O O O O O Si Si O O O O O O O Si O O Si O O O O O Si O O O O Si O Si O Si O O Si O O O Si O O O Si O Si Si Si Si Si O O O O O O O O O Si Si Si Si O Si O Si Hf O O O Hf Hf O O O O O O Hf Hf O O O O O O O O O O O O O O O Hf Hf O O Hf Hf O O Hf Hf O O O Hf O O Hf Hf Hf O Hf O O O O O Hf O O Hf Hf O Hf O O O O Hf Hf O O Hf Hf O Mg O Ta O Mg Mg Mg Ta O O O O Mg O Mg O O O", "tags": "0001001101111000001110110011010100000101011001001011111111001111100000001122122121212221211112212222221121111222212211221121211222112111121211121111111111111111111", "positions_angstrom": [[3.497, 2.172, 6.512], [4.709, 10.22, 8.839], [0.591, 2.062, 8.874], [7.331, 2.487, 9.566], [2.102, 1.363, 6.522], [1.678, 7.81, 5.414], [0.902, 2.151, 10.463], [4.055, 3.659, 12.471], [9.574, 1.588, 8.53], [8.682, 0.466, 10.706], [7.105, 4.026, 9.918], [9.295, 5.36, 11.636], [6.07, 4.301, 11.101], [1.025, 2.388, 5.857], [9.637, 4.157, 6.605], [4.038, 8.484, 6.066], [7.383, 0.137, 8.481], [5.687, 0.768, 6.672], [4.754, 7.964, 10.989], [4.733, 4.903, 11.721], [10.201, 6.275, 10.661], [10.448, 8.305, 9.147], [4.353, 1.016, 9.758], [8.513, 4.465, 10.556], [1.365, 6.654, 7.795], [8.922, 6.267, 8.226], [8.058, 7.728, 10.278], [2.306, 7.732, 10.062], [2.509, 8.99, 6.172], [9.138, 8.971, 12.33], [2.26, 10.498, 5.647], [2.865, 0.561, 10.197], [4.19, 7.248, 8.443], [8.236, 1.189, 9.349], [9.948, 6.637, 5.88], [6.011, 10.142, 7.814], [7.526, 5.428, 6.185], [3.797, 7.129, 10.0], [5.747, 3.474, 6.587], [3.144, 1.181, 17.75], [4.978, 2.168, 7.127], [8.301, 6.388, 12.482], [9.927, 4.491, 12.835], [4.911, 2.234, 8.77], [9.001, 5.64, 6.734], [6.634, 8.343, 12.642], [5.216, 6.1, 6.547], [1.629, 1.094, 8.071], [1.756, 1.013, 11.277], [0.963, 3.523, 8.234], [5.092, 7.784, 12.568], [9.39, 7.139, 9.511], [4.049, 3.458, 16.147], [4.215, 2.026, 12.531], [8.024, 7.91, 11.912], [3.824, 5.6, 10.577], [5.168, 6.091, 12.816], [2.644, 1.485, 12.567], [6.573, 4.87, 8.64], [2.074, 9.091, 7.725], [9.305, 1.005, 13.189], [4.979, 1.46, 11.194], [0.676, 10.392, 11.663], [4.959, 1.458, 13.822], [9.564, 0.017, 11.995], [6.244, 4.941, 7.033], [4.938, 7.596, 7.075], [1.471, 7.997, 8.72], [6.199, 8.6, 7.347], [1.042, 6.544, 6.196], [1.518, 5.007, 5.912], [0.704, 3.779, 6.632], [10.379, 8.035, 19.216], [4.915, 1.873, 19.411], [6.726, 5.705, 21.482], [10.226, 3.182, 21.292], [6.577, 3.103, 19.235], [8.476, 4.59, 21.774], [8.472, 8.469, 23.227], [8.363, 9.586, 19.604], [6.726, 3.18, 21.29], [10.293, 4.498, 17.732], [3.225, 5.704, 21.483], [1.464, 9.588, 19.656], [4.975, 4.59, 21.774], [1.474, -0.658, 21.759], [8.479, 6.03, 23.294], [7.044, 1.397, 18.344], [10.225, 0.461, 21.474], [4.45, -0.474, 16.046], [10.633, 7.04, 17.291], [2.322, 9.039, 17.388], [4.989, 4.416, 19.599], [4.973, 8.47, 23.231], [4.976, 6.029, 23.297], [1.574, 4.293, 19.618], [6.723, 8.433, 21.278], [4.974, 3.216, 23.243], [10.226, 5.707, 21.472], [4.973, 0.774, 23.288], [10.226, 8.436, 21.276], [6.726, 7.179, 22.864], [5.096, 5.648, 17.878], [4.874, 9.626, 19.395], [3.225, 8.43, 21.277], [8.502, 5.499, 17.756], [10.373, 3.148, 19.179], [0.84, 0.038, 15.86], [5.741, 7.481, 15.283], [1.474, 4.59, 21.772], [10.226, 7.178, 22.859], [1.476, 3.216, 23.244], [1.475, 0.773, 23.29], [3.381, 4.048, 17.589], [3.225, 7.179, 22.864], [3.224, 0.457, 21.472], [6.83, 4.292, 17.662], [5.134, 0.491, 17.833], [10.225, 1.923, 22.872], [6.725, 1.923, 22.87], [2.906, 2.847, 15.259], [1.316, 0.33, 17.973], [8.474, 3.216, 23.246], [9.912, 1.518, 18.028], [3.224, 3.18, 21.288], [4.971, 7.085, 19.38], [6.791, 6.757, 17.64], [4.974, -0.659, 21.758], [1.47, 6.029, 23.294], [6.725, 0.457, 21.476], [8.43, 0.153, 17.728], [3.149, 2.809, 19.221], [8.475, 0.774, 23.292], [3.177, 8.155, 19.068], [1.598, 6.979, 19.416], [7.164, 3.674, 14.182], [3.55, 6.868, 17.287], [1.474, 8.469, 23.23], [3.846, 8.181, 15.567], [8.475, -0.656, 21.758], [6.733, 9.391, 17.5], [8.651, 6.956, 19.24], [6.759, 8.152, 19.134], [3.225, 1.923, 22.868], [4.874, 4.825, 15.812], [7.23, 8.818, 15.532], [5.184, 2.246, 16.461], [8.928, 4.164, 14.47], [8.484, 4.068, 19.595], [6.187, 5.632, 14.655], [6.542, 1.872, 14.942], [9.759, 0.928, 14.994], [0.448, 8.524, 16.022], [1.428, 1.798, 19.446], [8.49, 5.556, 15.662], [9.252, 8.554, 15.303], [9.667, 2.845, 15.39], [3.453, 1.013, 15.129], [10.146, 9.434, 17.77], [1.508, 5.585, 17.951], [1.847, 7.83, 15.016], [7.884, 0.48, 15.77], [4.04, 8.469, 13.531]]}, "run_times": ["melt and quench of 2 cells with the learned potential PET-MAD, 64 runs (163 atoms): 2,509 to 5,820 s each on 4 vCPUs (AMD EPYC, Intel Xeon).", "r²SCAN relaxation, 128 runs (163 atoms): 96 to 949 s each on 16 vCPUs (AMD EPYC, Intel Xeon).", "HSE06 single point, 4 runs (163 atoms): 372 to 1,101 s each on 16 vCPUs (AMD EPYC, Intel Xeon)."]}